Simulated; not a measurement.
{"formula": "Ti2Cu3Ga3", "space_group": "Pmmm", "property": "Bader charges", "method": {"name": "r²SCAN, with Bader's analysis of the density", "program": "our DFT code", "known_error": "In our tests on over 100 crystals, our DFT code's and VASP's mean charges of an element differed by 0.01 e in the median, and by about 0.3 e at most, in perchlorates, where our DFT code's match a calculation with all the electrons."}, "notes": ["A Bader charge is not an oxidation state: in a salt it's usually smaller, and in an alloy it also counts how the atoms share the space.", "Our own script averages the atoms' charges, and gives any maximum of the density on a bond between two like atoms of a non-metal or metalloid to those atoms.", "Electrons between the atoms, as in an electride, count as an atom's unless the density has a maximum there."], "values": {"mean_charges_e": {"Ti": 1.3, "Cu": -0.44, "Ga": -0.42}, "mean_basin_volumes_Å3": {"Ti": 10.4, "Cu": 14.3, "Ga": 16.1}}, "structure": {"cell": {"a": 3.878, "b": 3.922, "c": 7.354}, "sites": [["Ti", "2q", 0, 0, 0.2517], ["Cu", "1e", 0, 0.5, 0], ["Cu", "2t", 0.5, 0.5, 0.2387], ["Ga", "1b", 0.5, 0, 0], ["Ga", "1d", 0.5, 0, 0.5], ["Ga", "1g", 0, 0.5, 0.5]], "relaxed_in": "r²SCAN", "starting_structure": "a calculated one from the Alexandria database"}, "ground_state": {"method": "r²SCAN", "program": "our DFT code", "energy_above_hull_meV_per_atom": 63, "magnetic_order": "none"}, "run_times": {"this_property": ["Our DFT code, r²SCAN single point with Bader charges (8 atoms, 800 k-points): 35 s on 4 vCPUs (AMD EPYC)."]}}